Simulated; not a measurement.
{"formula": "Ti5In2C3", "space_group": "R-3m", "property": "plasma frequency and Fermi velocity", "method": {"name": "r²SCAN", "program": "The DFT code and BoltzTraP2 26.3.1", "known_error": "In our tests on 28 metals, its plasma frequencies missed the measured ones by 13% in the median and were mostly too high, most of all in the magnets Fe and FeSn, at 1.7 and 2.6 times the measured."}, "notes": ["BoltzTraP2 interpolated the bands from 169 irreducible k-points. The sums over the Fermi surface are at 300 K, without spin–orbit coupling. The plasma frequency is Drude's, unscreened. All electrons are taken to have one mean free path λ, which isn't calculated. Correlations that make electrons heavier are left out."], "values": {"plasma_frequency_eV": 3.3, "rms_fermi_velocity_1e5_m_per_s": 4.56, "resistivity_times_mean_free_path_1e-16_ohm_m2": 21.6, "lowest_plasma_frequency_eV": 1.31, "highest_plasma_frequency_eV": 3.93, "resistivity_times_mean_free_path_along_best_axis_1e-16_ohm_m2": 15.3, "resistivity_times_mean_free_path_along_worst_axis_1e-16_ohm_m2": 121}, "structure": {"cell": {"a": 3.123, "c": 49.832}, "sites": [["Ti", "3a", 0, 0, 0], ["Ti", "6c", 0, 0, 0.189], ["Ti", "6c", 0, 0, 0.2867], ["In", "6c", 0, 0, 0.0957], ["C", "3b", 0, 0, 0.5], ["C", "6c", 0, 0, 0.3593]], "relaxed_in": "r²SCAN", "starting_structure": "a calculated one, made by putting other elements into a structure from the Materials Project or the Crystallography Open Database and relaxing it with the learned potential PET-OMat"}, "ground_state": {"method": "r²SCAN", "program": "dft", "energy_above_hull_meV_per_atom": 1, "magnetic_order": "none"}, "notes_on_the_results": {"notes": ["The plasma frequency is 3.93 eV in the ab plane and 1.31 along c, with a root mean square of 3.30. On their own k-mesh, these sums have 0.28 states per eV and atom at the Fermi level.", "The resistivity times λ is 15.3 × 10⁻¹⁶ Ω m² in the ab plane and 121 along c, with a harmonic mean of 21.6."]}, "run_times": {"this_property": ["r²SCAN single point with band energies (10 atoms, 361 k-points, bands at 65 k-points): 17 s on 4 vCPUs (AMD EPYC).", "r²SCAN single point with band energies, 2 runs (10 atoms, 361 k-points): 10 s (bands at 169 k-points) and 13 s (bands at 320 k-points) on 16 vCPUs (AMD EPYC).", "BoltzTraP2, band interpolation and Boltzmann transport, 2 runs (10 atoms, 5 bands): 4 s (65 irreducible k-points) and 4 s (169 irreducible k-points) on 4 vCPUs (Intel Xeon).", "Together these used 7.8 vCPU-minutes."]}}